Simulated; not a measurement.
{"formula": "TiMnB3", "space_group": "Cmcm", "property": "magnetocrystalline anisotropy and orbital moments", "method": {"name": "r²SCAN with spin–orbit coupling, in the projected form, by second variation, summed by tetrahedra", "program": "dft", "known_error": "On 20 ferromagnetic metals in our tests, given their measured structures and orders, it had the measured easy direction for 16 and the anisotropy constant within a factor of two for 10, but another order can reverse its sign. r²SCAN has no unique form for spins that can tilt. On 60 random magnets with small cells, in the DFT code but with smearing, older PAW data and coarser k-meshes, the spin–orbit part in its multicollinear form, which we trust less, differed from the projected form's by a median of 21%, and had the other sign for 6. In the projected form, second variation came within 10% of self-consistent runs for 56 of the 58 of those that had both."}, "notes": ["The anisotropy is for 0 K, and includes the dipolar energy. We haven't tested the orbital moments against measurements.", "An element's sites are numbered as they come in the structure.", "The remaining notes are on the crystal's structure and ground state.", "r²SCAN can give a metal moments that are too large, or that the real one lacks, and can choose the wrong order."], "structure": {"cell": {"a": 3.144, "b": 18.06, "c": 2.998}, "sites": [["Ti", "4c", 0, 0.073, 0.25], ["Mn", "4c", 0, 0.7944, 0.25], ["B", "4c", 0, 0.3782, 0.25], ["B", "4c", 0, 0.4755, 0.25], ["B", "4c", 0, 0.6739, 0.25]], "relaxed_in": "r²SCAN", "starting_structure": "a calculated one, made by putting other elements into a structure from the Materials Project or the Crystallography Open Database and relaxing it with the learned potential PET-OMat"}, "values": {"anisotropy_constant_MJ_per_m3": 0.46, "anisotropy_energy_meV_per_magnetic_atom": 0.12, "easy_axis": "c", "hard_axis": "b", "direction_is_clear_of_the_k_point_error": true, "orbital_moments_μB": {"spins along c": {"Ti": -0.004, "Mn": 0.015}, "spins along a": {"Ti": -0.004, "Mn": 0.017}}}, "ground_state": {"method": "r²SCAN", "program": "dft", "energy_above_hull_meV_per_atom": 26, "magnetic_order": "antiferromagnetic"}, "notes_on_the_results": {"notes": ["In the calculated order, spins are parallel out to 6.97 Å, and opposed in all of the Mn–Mn pairs at 7.58 Å and in none at 7.82 Å. The real crystal's pattern can be another.", "Spin–orbit coupling is added to the collinear state by second variation. In r²SCAN the spin moments within atomic spheres are Ti ±0.03, Mn ±2.37, B3 ±0.08 μB.", "The easiest direction is c. Spins along a cost 0.121 meV per magnetic atom more, and along b, the hardest, 0.252. The barrier between the first two is K = 0.46 MJ/m³, to within about 0.01 from the k-points and how they are summed.", "In meV per magnetic atom, the energy along a less that along c is made of +0.118 from spin–orbit coupling in second variation with smearing, +0.003 from removing the smearing and +0.001 from the dipolar fields between the atoms (without a sample's shape). Half the change in each element's spin–orbit energy is Ti +0.014, Mn +0.103, B +0.000. That splits what two elements cause together equally between them, and would add up to the first part if second order were exact.", "Orbital moments are means over a site's atoms, projected on orthogonalised (Löwdin) atomic orbitals, in second variation, and positive where parallel to the atom's spin.", "The dipolar part is summed over the spin density of the run without spin–orbit coupling. It leaves out each atom's field on itself, taking an atom to be all the points that lie nearest to it. With touching spheres as the atoms, it would be +0.002 meV per magnetic atom, in place of +0.001.", "In its projected form, r²SCAN sees the spin density only along the direction that is being tested, so a tilt of the spins away from that direction has no exchange field.", "The finest k-mesh has 2,240 points. The directions' energies are summed on it by tetrahedra, which have no smearing but converge more slowly with the k-mesh. The density, the spin and orbital moments and the elements' shares have a Gaussian smearing of 0.1 eV. The PAW data and the cutoff, of 528 eV, are the defaults of the DFT code."]}, "run_times": {"this_property": ["r²SCAN single point (20 atoms, 280 k-points, spin-polarised): 17 s on 8 vCPUs (Intel Xeon).", "NumPy and SciPy, dipolar sum over the spin density: 5 s on 8 vCPUs (Intel Xeon).", "r²SCAN single point with force-theorem magnetic anisotropy, continued from the converged state (20 atoms, 280 k-points, 2,240-point k-mesh for the non-self-consistent bands, spin-polarised): 4.8 min on 8 vCPUs (Intel Xeon).", "Together these used 42 vCPU-minutes."]}}